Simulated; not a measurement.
{"formula": "Gd2V2O7", "space_group": "Fd-3m", "property": "surface energy and work function", "of": {"face": "(3 3 1)", "terminations": ["O, with O at 0.11 Å, 2 Gd (out of Gd3VO4) at 0.40 Å and O at 0.69 Å beneath it as cut", "GdVO4 (out of Gd3VO4), with 2 O at 0.54 Å beneath it as cut"]}, "method": {"name": "r²SCAN on a slab", "program": "dft", "known_error": "In our r²SCAN tests on four faces of Fe and Ni, work functions were 0.25 to 1.0 eV too low, and Fe's mean surface energy matched measurement; other magnets' are untested."}, "notes": ["The slab was started in the crystal's magnetic order, and no other was tried at the face.", "The surface stress is rough: in our test on one face of a metal, it went from 0.8 to 1.9 N/m with the mesh and the thickness.", "The moments are sizes, for each element's outermost atoms, however deep those lie. Each is within a sphere whose radius is about 0.4 of its atom's shortest bond, so a change in that bond at the face changes the value by that alone.", "The cut isn't flat, but goes round some atoms.", "The cut breaks 10.8 Gd–O (2.18 to 2.49 Å) and 8.1 V–O (1.95 Å) bonds per nm², for the two new faces together.", "The slab's two sides differ, so its energy and stress are their means, and any pair of numbers is in the order of the terminations.", "The slab's atoms weren't shaken in DFT, so any distortion that orders the orbitals at the face may have been missed. In our tests with a U on six faces whose ions have a choice of orbitals, shaking lowered two surface energies, by 12 and 23%.", "The slab is bare and stoichiometric. A learned potential (PET-OMat, with Tb for Gd) chose its cut and starting positions, from which r²SCAN relaxed it, with its middle held. A reconstruction may have been missed, and no other thickness was tried.", "The remaining notes are on the crystal's structure and ground state.", "Without a U, r²SCAN can turn an insulating oxide or halide with moments into a metal.", "r²SCAN can give a metal moments that are too large, or that the real one lacks, and can choose the wrong order."], "caution": "Some of these results are doubtful; see the notes after them.", "values": {"mean_surface_energy_J_per_m2": 0.96, "work_function_eV": [4.24, 3.38], "mean_tensile_surface_stress_averaged_over_directions_N_per_m": 1.0, "outer_atoms_move_out_from_slab_middle_A": [{"O": -0.16}, {"O": 0.05, "Gd": 0.0, "V": -0.17}], "moment_within_spheres_of_topmost_atoms_μB": [{"Gd": 6.81, "V": {"least": 0.03, "greatest": 1.01}}, {"Gd": 6.81, "V": 0.73}], "their_moment_within_spheres_in_the_crystal_μB": [{"Gd": 6.81, "V": 0.85}, {"Gd": 6.81, "V": 0.84}]}, "structure": {"origin_choice": 2, "cell": {"a": 10.082}, "sites": [["Gd", "16c", 0, 0, 0], ["V", "16d", 0.5, 0.5, 0.5], ["O", "8a", 0.125, 0.125, 0.125], ["O", "48f", 0.4225, 0.125, 0.125]], "relaxed_in": "r²SCAN", "starting_structure": "a calculated one from the Alexandria database", "slab": {"atoms": 110, "thickness_A": 11.6, "surface_cell": {"a": 7.13, "b": 15.94, "gamma": 77.1}}}, "ground_state": {"method": "r²SCAN", "program": "dft", "energy_above_hull_meV_per_atom": 72, "magnetic_order": "ferrimagnetic"}, "notes_on_the_results": {"notes": ["In r²SCAN+U (U = 1 eV on V) the crystal has a gap of 0.40 eV. Here it's relaxed and cut without the U, which our slabs keep only for closed shells, or for magnets with a clear gap. The slab's d or f electrons may still have settled in other orbitals than the crystal's, which isn't checked directly.", "Another cut of this face gives 0.97 J/m², as the mean of its two sides.", "The remaining notes are on the crystal's structure and ground state.", "Learned potentials relaxed some other structures of this formula and put them higher, and DFT didn't calculate them, so one may still be lower."]}, "run_times": {"this_property": ["The learned potential PET-OMat, first guess at the structure, which DFT may not use (22 atoms): 8 s on 4 vCPUs (Intel Xeon).", "The learned potential PET-OMat, screening and relaxations of candidate slabs, 5 runs: from 9 s (at most 96 atoms) to 3.0 min (at most 148 atoms, 3 faces) on 16 vCPUs (Intel Xeon), summing to 8.8 min.", "r²SCAN relaxation in a fixed cell, 2 runs (spin-polarised, cell with vacuum): 3.4 min (44 atoms, 36 k-points, 9 steps) and 6.8 min (66 atoms, 24 k-points, 11 steps) on 16 vCPUs (AMD EPYC).", "r²SCAN relaxation in a fixed cell, 2 runs (110 atoms, 18 k-points, spin-polarised, cell with vacuum, 7 steps): 9.6 to 17 min each on 32 vCPUs.", "r²SCAN single point, 5 runs (spin-polarised): from 3.0 min (44 atoms, 64 k-points, cell with vacuum) to 17 min (22 atoms, 928 k-points) on 16 vCPUs, summing to 35 min.", "r²SCAN single point, 2 runs (110 atoms, 32 k-points, spin-polarised, cell with vacuum): 7.5 to 15 min each on 32 vCPUs.", "Together these used 41 vCPU-hours.", "These runs were for 4 cuts of its faces together."]}}